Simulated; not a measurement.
{"formula": "SnTa2O6", "space_group": "C2/m", "property": "lattice thermal conductivity", "of": {"temperature_K": 300}, "method": {"name": "harmonic phonons by finite displacements in r²SCAN", "program": "Our DFT code for the forces and phonopy 4.13 for the interpolation, with our own scripts for the force constants and sums", "known_error": "In our tests of r²SCAN, 11 of 136 crystals with a measured structure had an imaginary mode, and in 7 crystals whose lowest mode was at 20i to 73i cm⁻¹, VASP's lay within 9 cm⁻¹ of it."}, "notes": ["Wavevectors q are in the reciprocal axes of the conventional cell.", "The values leave out spin–orbit coupling.", "The remaining notes are on the crystal's structure and ground state.", "The gap in r²SCAN is typically 20 to 30% too narrow, by our tests."], "caution": "Some of these results are doubtful; see the notes after them.", "values": {"conductivity_W_per_m_K": null}, "structure": {"cell": {"a": 9.992, "b": 3.847, "c": 7.475, "beta": 114.89}, "sites": [["Sn", "2a", 0, 0, 0], ["Ta", "4i", 0.1765, 0, 0.6187], ["O", "4i", 0.0126, 0, 0.6768], ["O", "4i", 0.3002, 0, 0.4361], ["O", "4i", 0.3273, 0, 0.8654]], "relaxed_in": "r²SCAN", "starting_structure": "a calculated one from the Open Quantum Materials Database"}, "ground_state": {"method": "r²SCAN", "program": "our DFT code", "energy_above_hull_meV_per_atom": 108, "magnetic_order": "none"}, "notes_on_the_results": {"notes": ["No conductivity was calculated, since the Boltzmann equation needs every phonon to be real.", "There are imaginary modes at 6 of the 6 wavevectors that were calculated. The lowest calculated mode is 160i cm⁻¹ at q = (1/2, 1/2, 1/2). It has 89% of its kinetic energy on O. O moves furthest. So the crystal would distort at 0 K, unless zero-point motion prevents it. Heat can make such a structure stable, which harmonic phonons can't show.", "The remaining notes are on the crystal's structure and ground state.", "The crystal lies 108 meV per atom above another structure of this formula, one from the Materials Project in space group C2/c."]}, "run_times": {"this_property": ["Our DFT code, r²SCAN single point, 21 runs (9 atoms, 160 k-points): 11 to 22 s each on 4 vCPUs (AMD EPYC), summing to 6.1 min.", "Our DFT code, r²SCAN single point, 60 runs (18 atoms, 80 k-points): 7 to 15 s each on 16 vCPUs (AMD EPYC), summing to 11 min.", "Our DFT code, r²SCAN DFPT permittivity and Born charges with their ground state (9 atoms, 120 k-points, further k-points of its own for the field's response): 12 s on 16 vCPUs (AMD EPYC).", "phonopy, phonon spectrum and thermal properties from given force constants (9 atoms): 4 s on 4 vCPUs (AMD EPYC).", "phonopy, phonon density of states from given force constants (9 atoms): 2 s on 4 vCPUs (AMD EPYC).", "Together these used 3.3 vCPU-hours."]}}